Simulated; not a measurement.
{"formula": "KSb5S8", "space_group": "Pc", "property": "the band gap in LAK, TASK, mTASK or HLE17, semilocal stand-ins for a hybrid", "method": {"name": "a meta-GGA made for gaps, starting from the crystal as relaxed in r²SCAN+rVV10", "program": "VASP 6.6.1", "settings": {"functional": "HLE17"}, "run_in": "HLE17", "in_general": "Each meta-GGA is self-consistent on the ground state's structure and magnetic order, without spin–orbit coupling. Against measured gaps, our mean signed errors for s–p semiconductors and for insulators over 4.5 eV were: TASK +0.1 and −0.5 eV, mTASK +0.4 and +0.5, LAK −0.2 and −2.4, HLE17 −0.3 and −1.7, and r²SCAN −0.6 and −2.5. All were low for oxides with empty d shells, and TASK averaged −0.7 in oxides and fluorides. VASP gives the levels, and our own scripts find the band edges. Any check in GPAW calls Libxc through a wrapper of our own for LAK and HLE17, and makes some of its PAW files afresh.", "caveats": ["HLE17's authors scaled its exchange and correlation empirically, partly to match semiconductors' measured band gaps, and this crystal may have been among those used."]}, "values": {"band_gap_in_HLE17_in_eV": 1.98, "excess_of_the_least_direct_gap_over_the_band_gap_in_HLE17_in_eV": 0.02}, "structure": {"cell": {"a": 8.183, "b": 19.437, "c": 12.074, "beta": 131.16}, "sites": [["K", "2a", 0, 0.0507, 0], ["K", "2a", 0.0763, 0.441, 0.2703], ["Sb", "2a", 0.0549, 0.1294, 0.734], ["Sb", "2a", 0.2591, 0.2606, 0.2551], ["Sb", "2a", 0.2812, 0.2274, 0.5612], ["Sb", "2a", 0.4449, 0.3709, 0.0579], ["Sb", "2a", 0.4847, 0.0457, 0.4684], ["Sb", "2a", 0.5005, 0.4574, 0.7193], ["Sb", "2a", 0.6723, 0.1505, 0.2956], ["Sb", "2a", 0.68, 0.214, 0.0029], ["Sb", "2a", 0.8725, 0.2888, 0.8129], ["Sb", "2a", 0.9149, 0.3519, 0.5328], ["S", "2a", 0.0357, 0.1587, 0.2137], ["S", "2a", 0.0596, 0.4011, 0.8543], ["S", "2a", 0.077, 0.1105, 0.5429], ["S", "2a", 0.0961, 0.4606, 0.5517], ["S", "2a", 0.2483, 0.2781, 0.7317], ["S", "2a", 0.2973, 0.2243, 0.0818], ["S", "2a", 0.413, 0.0817, 0.9563], ["S", "2a", 0.4718, 0.4033, 0.2644], ["S", "2a", 0.513, 0.3423, 0.6034], ["S", "2a", 0.5118, 0.0355, 0.2797], ["S", "2a", 0.5509, 0.4927, 0.0547], ["S", "2a", 0.6286, 0.1972, 0.4648], ["S", "2a", 0.6517, 0.1661, 0.8058], ["S", "2a", 0.8562, 0.323, 0.0057], ["S", "2a", 0.8681, 0.0172, 0.6853], ["S", "2a", 0.914, 0.2936, 0.3518]], "relaxed_in": "r²SCAN+rVV10", "starting_structure": "a calculated one from the Materials Project"}, "notes_on_the_results": {"notes": ["Band gap in HLE17, by VASP, on the structure that r²SCAN+rVV10 gave: 1.98 eV, indirect, from a point near k = (0.23, 0, 0.24) to a point near k = (0.16, 0.04, 0.15). At their nearest, the two edges' k-points lie 0.12 Å⁻¹ apart. The least direct gap is 2.00 eV, at a point near k = (0.21, 0.03, 0.15). Here k is in the reciprocal axes of the conventional cell.", "Band gap in r²SCAN+rVV10 itself, by our DFT code in the ground state: 1.77 eV, indirect, from a point near k = (0.26, 0, 0.16) to a point near k = (0.17, 0.03, 0.15)."]}, "run_times": {"this_calculation": ["VASP, HLE17 ground state and band-edge search (56 atoms, 8 k-points): 6.1 h on 16 vCPUs (Intel Xeon)."]}}